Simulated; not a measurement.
{"formula": "C9H10F6O5", "space_group": "P2_1", "property": "effective masses", "method": {"name": "r²SCAN+rVV10 without spin–orbit coupling or phonons, as the bare bands' conductivity masses, averaged over each edge's carriers at 300 K", "program": "The DFT code and BoltzTraP2 26.3.1"}, "notes": ["A carrier's mass is the harmonic mean over directions.", "The distance to the next band is the least at one k-point, among the states within 0.1 eV of the edge.", "A density-of-states mass gives the effective density of states at 300 K, and can lie under the conductivity mass where a band isn't parabolic.", "Values are capped at 50 mₑ. A heavier mass is only rough, and the interpolation's noise can make it far too light.", "Coordinates of k are in the reciprocal axes of the conventional cell.", "The remaining notes are on the crystal's structure and ground state.", "In a crystal of molecules, the gap in r²SCAN+rVV10 was typically 35 to 45% narrower than by G₀W₀ in our tests."], "structure": {"cell": {"a": 9.43, "b": 6.397, "c": 9.962, "beta": 106.08}, "sites": [["C", "2a", 0.0129, 0, 0.1942], ["C", "2a", 0.0577, 0.2923, 0.7881], ["C", "2a", 0.0832, 0.6403, 0.9145], ["C", "2a", 0.1647, 0.8654, 0.5062], ["C", "2a", 0.1891, 0.031, 0.4047], ["C", "2a", 0.2616, 0.9459, 0.2941], ["C", "2a", 0.3702, 0.2806, 0.2176], ["C", "2a", 0.4034, 0.0659, 0.292], ["C", "2a", 0.4944, 0.9314, 0.2147], ["H", "2a", 0.0197, 0.6897, 0.2842], ["H", "2a", 0.0267, 0.7876, 0.9183], ["H", "2a", 0.0288, 0.7923, 0.6087], ["H", "2a", 0.0936, 0.2133, 0.8887], ["H", "2a", 0.1093, 0.5665, 1.0169], ["H", "2a", 0.1532, 0.3182, 0.7487], ["H", "2a", 0.1866, 0.6706, 0.8895], ["H", "2a", 0.2542, 0.1562, 0.4672], ["H", "2a", 0.2925, 0.7818, 0.3165], ["H", "2a", 0.4199, 0.6501, 0.5594], ["O", "2a", 0.0535, 0.1148, 0.3237], ["O", "2a", 0.0489, 0.9086, 0.5498], ["O", "2a", 0.1515, 0.9688, 0.1654], ["O", "2a", 0.2443, 0.7145, 0.5444], ["O", "2a", 0.4802, 0.0947, 0.4309], ["F", "2a", 0.2654, 0.3847, 0.2591], ["F", "2a", 0.3249, 0.2648, 0.0782], ["F", "2a", 0.4076, 0.8288, 0.1052], ["F", "2a", 0.4107, 0.5468, 0.8329], ["F", "2a", 0.4259, 0.29, 0.6971], ["F", "2a", 0.4911, 0.4002, 0.2505]], "relaxed_in": "r²SCAN+rVV10", "starting_structure": "a measured one from the Crystallography Open Database"}, "values": {"electron_mass_mₑ": 11, "electron_masses_by_direction_mₑ": {"along b": 3.6, "at 12° from [10−1]": "over 50", "at 15° from [101]": "over 50"}, "electron_density_of_states_mass_mₑ": 17, "effective_density_of_conduction_states_at_300_K_per_cm3": 1.7e+21, "conduction_bottom_at": "zone-boundary point k = (0.5, 0.5, −0.5)", "distance_to_the_next_conduction_band_eV": 0.0, "hole_mass_mₑ": 12, "hole_masses_by_direction_mₑ": {"at 2° from [101]": 6.4, "along b": 12, "at 2° from [10−1]": "over 50"}, "hole_density_of_states_mass_mₑ": 8.3, "effective_density_of_valence_states_at_300_K_per_cm3": 6e+20, "valence_top_at": "zone-boundary point k = (0, 0, 0.5)", "distance_to_the_next_valence_band_eV": 0.0}, "ground_state": {"method": "r²SCAN+rVV10", "program": "dft", "energy_above_hull_meV_per_atom": 244, "magnetic_order": "none"}, "notes_on_the_results": {"notes": ["Electrons, whose edge lies at the zone-boundary point k = (0.5, 0.5, −0.5): 3.56 mₑ along b, 740 at 12° from [10−1] and 1100 at 15° from [101], with a harmonic mean of 10.6. Their density-of-states mass, with all bands and valleys, is 16.7 mₑ. Two bands meet at the edge, to within 5 meV.", "Holes, whose edge lies at the zone-boundary point k = (0, 0, 0.5): 6.37 mₑ at 2° from [101], 12.0 along b and 80 at 2° from [10−1], with a harmonic mean of 11.9. Their density-of-states mass, with all bands and valleys, is 8.30 mₑ. At the edge's own wavevector, the next band lies 0.17 eV lower. Among the states within 0.1 eV of the edge, that vertical distance falls to zero.", "The remaining notes are on the crystal's structure and ground state.", "Its volume ends 6% smaller than in the measured structure from which it began. The calculation leaves out thermal and zero-point expansion."], "on_the_method": {"known_error": "We have no test on crystals of molecules or on bands as narrow as its electrons' and holes', whose masses depend strongly on the functional, and whose real carriers often hop as small polarons."}}, "run_times": {"this_property": ["r²SCAN+rVV10 single point with band energies, 6 runs (60 atoms, 18 k-points): from 15 s (bands at 1 k-point) to 4.7 min (bands at 320 k-points) on 16 vCPUs (Intel Xeon), summing to 14 min.", "BoltzTraP2, band interpolation and Boltzmann transport (60 atoms, 6 bands, 246 irreducible k-points): 4 s on 4 vCPUs (Intel Xeon).", "Together these used 3.6 vCPU-hours."]}}